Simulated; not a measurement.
{"formula": "Ni2Ta11Se8", "space_group": "Pnnm", "property": "relaxed structure and formation energy", "method": {"name": "r²SCAN", "program": "dft", "known_error": "On magnetic metals in our tests, it missed measured formation enthalpies by 0.08 eV per atom and volumes by 2% on average. Its competing phases and elements may have used any of our builds. Put on one zero, their energies agreed within 0.13 meV per atom in nine of ten, but about one magnetic run in fifty ended in another state."}, "notes": ["A learned potential took the relaxation's first steps, and DFT finished it. No distortion of lower symmetry was looked for, except any that an order of spins or orbitals brings, so the crystal may be unstable against one.", "The values with spin–orbit coupling rest on a further run, with no atom moved and the spins started along c. All the others leave it out.", "The hull is built from a list of measured and predicted phases of these elements, in the same method. Most of those were relaxed by a learned potential and then loosely by DFT, which in a few left the potential's cell as it was.", "In our tests the cohesive energies of 22 transition metals missed by 0.4 eV per atom on average, and a compound carries its elements' errors in proportion.", "The states at the Fermi level are averaged over about 0.1 eV.", "A label such as Ta1 counts that element's sites, in the structure's order.", "The formation energy is relative to ferromagnetic fcc Ni, bcc Ta and trigonal Se.", "Our list of phases has no other structure of this formula, so none was compared."], "caution": "Some of these results are doubtful; see the notes after them.", "values": {"formation_energy_eV_per_atom": -0.64, "energy_above_hull_meV_per_atom": 8, "cohesive_energy_eV_per_atom": 6.21, "band_gap_eV": 0.0, "states_at_fermi_level_per_eV_per_atom": 0.66, "unenhanced_sommerfeld_coefficient_mJ_per_K2_per_mol_of_atoms": 1.55, "density_g_per_cm3": 11.24, "volume_Å3_per_atom": 19.28, "magnetic_order": "ferromagnetic", "kind_of_order_is_decided_in_this_method": false, "net_moment_μB_per_formula_unit": 0.97, "formation_energy_with_spin_orbit_eV_per_atom": -0.642, "band_gap_with_spin_orbit_eV": 0.0, "dimensions_of_bonding": 3, "is_polar": false, "nearest_neighbours_Å": {"Ni–Ta": 2.48, "Ta–Se": 2.54}, "neighbours": {"Ni": "9 Ta at 2.48 to 2.81 Å", "Ta1": "2 Se at 2.71 Å, 2 Ni at 2.76 Å and 10 Ta (8 at 2.93 and 2 at 3.44 Å)", "Ta2": "4 Se (2 at 2.62 and 2 at 2.65 Å), 1 Ni at 2.81 Å and 9 Ta at 3.00 to 3.63 Å", "Ta3, Ta5 and Ta6": "2 Ni at 2.48 to 2.55 Å, 3 Se at 2.54 to 2.73 Å and 9 Ta at 2.93 to 3.63 Å", "Ta4": "4 Se (2 at 2.60, 1 at 2.66 and 1 at 2.79 Å), 1 Ni at 2.81 Å and 8 Ta at 2.98 to 3.44 Å", "Se1": "3 Ta (1 at 2.54 and 2 at 2.60 Å)", "Se2": "5 Ta (3 at 2.71 and 2 at 2.72 Å)", "Se3": "6 Ta at 2.65 to 2.79 Å", "Se4": "4 Ta (1 at 2.59, 2 at 2.62 and 1 at 2.66 Å)"}, "shortest_distances_of_other_pairs_Å": {"Ni–Ni": 3.44}, "lowest_mixture_of_other_formulas": [{"formula": "NiTa8Se8", "space_group": "Pnma", "share_of_atoms": 0.675, "formation_energy_eV_per_atom": -0.75, "structure_is_from": "the Materials Project"}, {"formula": "Ta2Ni", "space_group": "I4/mcm", "share_of_atoms": 0.167, "formation_energy_eV_per_atom": -0.253, "structure_is_from": "the Materials Project"}, {"formula": "Ta3Se2", "space_group": "Aem2", "share_of_atoms": 0.159, "formation_energy_eV_per_atom": -0.63, "structure_is_by_analogy": true}], "energy_above_that_mixture_meV_per_atom": 8}, "measured": ["Measured at an unlisted temperature: a = 11.941 Å, b = 19.505 Å and c = 3.392 Å (Conrad and Harbrecht, Zeitschrift für Kristallographie - New Crystal Structures 214, 7, 1999; COD 8101430). The relaxed volume is 2.5% larger. In the measured cell, the relaxed fractional coordinates put every atom within 0.11 Å of its measured place.", "Measured: volume 18.81 Å³/atom (293 K, diffraction)."], "structure": {"cell": {"a": 12.049, "b": 19.534, "c": 3.44}, "sites": [["Ni", "4g", 0.0911, 0.1294, 0], ["Ta", "2a", 0, 0, 0], ["Ta", "4g", 0.0555, 0.7589, 0], ["Ta", "4g", 0.3221, 0.5515, 0], ["Ta", "4g", 0.3227, 0.1452, 0], ["Ta", "4g", 0.3474, 0.7123, 0], ["Ta", "4g", 0.4362, 0.3849, 0], ["Se", "4g", 0.1112, 0.5543, 0], ["Se", "4g", 0.2068, 0.9454, 0], ["Se", "4g", 0.2825, 0.2858, 0], ["Se", "4g", 0.4624, 0.8242, 0]], "relaxed_in": "r²SCAN", "before_relaxation": {"source": "a measured one from the Crystallography Open Database", "space_group": "Pnnm", "cell": {"a": 11.941, "b": 19.505, "c": 3.392}, "sites": [["Ni", "4g", 0.0937, 0.1288, 0], ["Ta", "2a", 0, 0, 0], ["Ta", "4g", 0.0491, 0.7562, 0], ["Ta", "4g", 0.3182, 0.5493, 0], ["Ta", "4g", 0.3284, 0.1447, 0], ["Ta", "4g", 0.3412, 0.7139, 0], ["Ta", "4g", 0.4356, 0.3852, 0], ["Se", "4g", 0.1058, 0.5523, 0], ["Se", "4g", 0.2095, 0.9438, 0], ["Se", "4g", 0.2869, 0.2857, 0], ["Se", "4g", 0.455, 0.8276, 0]]}}, "notes_on_the_results": {"notes": ["Through its 2 to 4 Se, each Ta shares edges with 0 to 5 Ta, and corners with 6 to 11 Ta (Ta–Se–Ta 65 to 141°). That count leaves out Ni.", "The relaxed crystal is itself among the listed phases, one from the Materials Project, and the Materials Project or the COD lists a sample in its space group.", "The magnetic order is undecided, since the lowest states are too close to rank with confidence. DFT often gives a metal weak moments that the real one lacks, so this one's may not be real.", "Its states at the Fermi level have no value with spin–orbit coupling, since the ground state and the further runs with it and without it don't all have the same net moment, which may or may not be the coupling's doing."]}, "run_times": {"relaxation_and_ground_state": ["The learned potential PET-OMat, first guess at the structure, which DFT may not use (42 atoms): 11 s on 4 vCPUs (AMD EPYC).", "r²SCAN single point, 16 runs: from 12 s (42 atoms, 40 k-points, light settings) to 6.0 min (84 atoms, 24 k-points, spin-polarised, light settings) on 16 vCPUs (AMD EPYC), summing to 32 min.", "r²SCAN relaxation, 3 runs (42 atoms, 54 k-points): from 53 s (6 steps) to 2.7 min (spin-polarised, 7 steps) on 16 vCPUs (AMD EPYC), summing to 5.7 min.", "r²SCAN single point with band energies (42 atoms, 120 k-points, bands at 96 k-points, spin-polarised): 6.3 min on 16 vCPUs (Intel Xeon).", "r²SCAN single point with density of states, 2 runs (42 atoms, 24 k-points, 192-point k-mesh for the density of states, spin-polarised): 90 s each on 16 vCPUs (AMD EPYC).", "r²SCAN+SOC single point with density of states (42 atoms, 24 k-points, 192-point k-mesh for the density of states): 6.4 min on 16 vCPUs (AMD EPYC).", "Together these used 14 vCPU-hours."]}}